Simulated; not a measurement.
{"formula": "KHgPdF6", "space_group": "C2", "property": "magnetic ground state among collinear orders", "method": {"name": "r²SCAN", "program": "dft", "known_error": "On insulators without a U in our tests, it told rightly whether a magnet has a net moment or is an antiferromagnet in 124 of 135, missed measured ordered moments by 0.4 μB on average, and gave an order to 9 of 22 that really have none. Its competing phases and elements may have used any of our builds. Put on one zero, their energies agreed within 0.13 meV per atom in nine of ten, but about one magnetic run in fifty ended in another state."}, "notes": ["The moments are spins alone, and a site's is that within a sphere whose radius is about 0.4 of its atom's shortest bond.", "A label such as F3 counts that element's sites, in the structure's order.", "The values with spin–orbit coupling rest on a further run, with no atom moved and the spins started along c. All the others leave it out."], "caution": "Some of these results are doubtful; see the notes after them.", "structure": {"cell": {"a": 6.085, "b": 9.732, "c": 5.4, "beta": 91.84}, "sites": [["K", "2a", 0, 0, 0], ["Hg", "2b", 0, 0.6773, 0.5], ["Pd", "2b", 0, 0.3311, 0.5], ["F", "4c", 0.1413, 0.4793, 0.6939], ["F", "4c", 0.1521, 0.1887, 0.6965], ["F", "4c", 0.2086, 0.8198, 0.7264]], "relaxed_in": "r²SCAN", "starting_structure": "a calculated one from the Alexandria database"}, "values": {"magnetic_order": "ferromagnetic", "kind_of_order_is_decided_in_this_method": false, "net_moment_μB_per_formula_unit": 1.0, "magnetisation_T": 0.073, "site_moments_μB": {"Pd": 0.62, "F3": 0.11}, "with_spin_orbit": {"sizes_of_spin_moments_μB": {"Pd": 0.61}, "net_spin_moment_μB_per_formula_unit": 1.0}, "without_it_on_the_same_k_points": {"sizes_of_spin_moments_μB": {"Pd": 0.61}, "net_spin_moment_μB_per_formula_unit": 1.0}, "list_of_orders": [{"order": "spins opposed in all of the Pd–Pd pairs at 5.40 Å and none at 5.74 Å", "energy_meV_per_magnetic_atom": -0.1}, {"order": "parallel spins", "energy_meV_per_magnetic_atom": 0}, {"order": "spins opposed in all of the Pd–Pd pairs at 5.40 Å and all at 5.74 Å", "energy_meV_per_magnetic_atom": 0.0}, {"order": "spins opposed in none of the Pd–Pd pairs at 5.40 Å and half at 5.74 Å", "energy_meV_per_magnetic_atom": 0.1}]}, "ground_state": {"method": "r²SCAN", "program": "dft", "energy_above_hull_meV_per_atom": 68}, "notes_on_the_results": {"notes": ["By their coarse meshes of k-points, the list's energies can be several meV off.", "The lowest orders that were compared lie within 1 meV per magnetic atom of each other, so in this method the crystal would order only below about 10 K, if at all, unless other pairs of spins couple more strongly.", "The magnetic order is undecided, since the lowest states are too close to rank with confidence. One of them has opposed spins and no net moment, and the values are for another.", "No state is clearly lower than this one, of those found from seven collinear starts. The list's distances and energies, per Pd, are from rougher runs with fewer k-points, on the structure relaxed from parallel spins. With the full k-points, and relaxed only where that promised a gain, the best other state lies 0.1 meV per Pd lower. That is so slight that parallel spins are shown by convention. The list leaves out further states, from +0.1 up.", "Without a U, the gap in r²SCAN of a compound with moments on an open d shell can be several times too narrow."]}}